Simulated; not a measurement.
{"formula": "Cu2InSe2S", "space_group": "Cc", "property": "band gap", "method": {"name": "HSE06, without phonons or spin–orbit coupling, but for the values that name the coupling", "program": "dft", "known_error": "In our tests HSE06 closed several narrow gaps, of up to 0.3 eV, and an optical one of 0.75 eV. A zero can also be false where the real crystal has a lower symmetry."}, "notes": ["The calculation keeps the crystal's symmetry, so it could miss a gap that needs orbitals or charges to order, or atoms to pair."], "structure": {"cell": {"a": 6.886, "b": 11.867, "c": 6.831, "beta": 109.64}, "sites": [["Cu", "4a", 0, 0.0819, 0], ["Cu", "4a", 0.0135, 0.2556, 0.5011], ["In", "4a", 0.0065, 0.4126, 0.0005], ["Se", "4a", 0.1073, 0.0844, 0.3693], ["Se", "4a", 0.1445, 0.2355, 0.8701], ["S", "4a", 0.1465, 0.41, 0.392]], "relaxed_in": "r²SCAN", "starting_structure": "a calculated one from the Open Quantum Materials Database"}, "values": {"band_gap_eV": 0.0, "band_gap_with_spin_orbit_eV": 0.0}, "ground_state": {"method": "r²SCAN", "program": "dft", "energy_above_hull_meV_per_atom": 4, "band_gap_eV": 0.0, "magnetic_order": "none"}, "notes_on_the_results": {"notes": ["When HSE06 is made self-consistent with spin–orbit coupling, there is still no gap."]}, "run_times": {"this_property": ["HSE06 single point with band energies (12 atoms, 4×4×4 k-mesh, bands at 5 k-points): 58 s on 16 vCPUs (AMD EPYC).", "HSE06 single point (12 atoms, 4×4×4 k-mesh): 39 s on 16 vCPUs (AMD EPYC).", "r²SCAN+SOC single point with band energies (12 atoms, 5×5×5 k-mesh, with a search for the band edges over many further k-points): 42 s on 16 vCPUs (AMD EPYC).", "HSE06+SOC single point with band energies (12 atoms, 4×4×4 k-mesh, bands at 1 k-point): 4.7 min on 32 vCPUs (AMD EPYC).", "Together these used 3.1 vCPU-hours."]}}